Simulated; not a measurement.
{"formula": "K2ZrSi3O9·H2O", "space_group": "P2_12_12_1", "property": "Bader charges", "method": {"name": "r²SCAN, with Bader's analysis of the density", "program": "our DFT code", "known_error": "In our tests on over 100 crystals, our DFT code's and VASP's mean charges of an element differed by 0.01 e in the median, and by about 0.3 e at most, in perchlorates, where our DFT code's match a calculation with all the electrons."}, "notes": ["Sites are numbered by element in the order of the structure's list, and are given only where an element's atoms differ by 0.05 e or more.", "A Bader charge is not an oxidation state: in a salt it's usually smaller, and in an alloy it also counts how the atoms share the space.", "Our own script averages the atoms' charges, and gives any maximum of the density on a bond between two like atoms of a non-metal or metalloid to those atoms.", "The remaining notes are on the crystal's structure and ground state.", "The gap in r²SCAN is typically 20 to 30% too narrow, by our tests."], "values": {"mean_charges_e": {"K": 0.89, "Zr": 2.76, "H": 0.62, "Si": 3.33, "O": -1.58}, "charges_of_unlike_sites_e": {"O1": -1.58, "O2": -1.69, "O3": -1.55, "O4": -1.57, "O5": -1.56, "O6": -1.29, "O7": -1.7, "O8": -1.7, "O9": -1.56, "O10": -1.57}, "mean_basin_volumes_Å3": {"K": 21.0, "Zr": 10.0, "H": 1.8, "Si": 2.8, "O": 17.7}}, "structure": {"cell": {"a": 7.187, "b": 10.27, "c": 13.339}, "sites": [["K", "4a", 0.134, 0.2183, 0.3682], ["K", "4a", 0.2155, 0.072, 0.0778], ["Zr", "4a", 0.2387, 0.5507, 0.2922], ["H", "4a", 0.0394, 0.1545, 0.6193], ["H", "4a", 0.1709, 0.2683, 0.593], ["Si", "4a", -0.0006, 0.177, 0.8282], ["Si", "4a", 0.0875, 0.865, 0.3344], ["Si", "4a", 0.2275, 0.4693, 0.0498], ["O", "4a", 0.0066, 0.9463, 0.2409], ["O", "4a", 0.0131, 0.414, 0.0609], ["O", "4a", 0.0365, 0.3302, 0.8157], ["O", "4a", 0.0638, 0.7107, 0.3166], ["O", "4a", 0.097, 0.616, 0.7702], ["O", "4a", 0.1289, 0.1828, 0.5684], ["O", "4a", 0.1372, 0.656, 0.575], ["O", "4a", 0.1931, 0.0993, 0.8549], ["O", "4a", 0.226, 0.4824, 0.4387], ["O", "4a", 0.2459, 0.4196, 0.6347]], "relaxed_in": "r²SCAN", "starting_structure": "a calculated one from the Materials Project"}, "ground_state": {"method": "r²SCAN", "program": "our DFT code", "energy_above_hull_meV_per_atom": 0, "magnetic_order": "none"}, "notes_on_the_results": {"notes": ["The basins leave out 2% of the cell, where the density is under 0.001 electrons per bohr³."]}, "run_times": {"this_property": ["Our DFT code, r²SCAN single point with Bader charges (72 atoms, 54 k-points): 72 s on 16 vCPUs (AMD EPYC)."]}}